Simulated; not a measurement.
{"formula": "C16H13BrN2O3", "space_group": "Cc", "property": "orbital make-up of the electronic states", "method": {"name": "r²SCAN+rVV10, with Löwdin's projections of the states", "program": "our DFT code", "known_error": "In our tests on 61 crystals, our DFT code and VASP agreed within 0.05 eV on a centre and 1 point on a share nine times in ten, but another choice of orbitals often changes a share by 10 to 60% of itself, and typically moves a centre by 0.1 eV, or by 0.3 for an early metal's d and 0.7 for a metal's p."}, "notes": ["Our DFT code projects the states on free atoms' orbitals, made orthogonal by Löwdin's method, and our own script averages over energy, so counts and shares are approximate.", "A shell's centre is the mean energy of the middle 80% of its filled states, over all its element's atoms, and its marks are the means around their 10% and 90% points. Its count includes its share of the bonds, so a formally empty shell has one too.", "Energies are from the valence-band top, and states are counted down to −12 eV. A shell may have gaps between its marks, so its centre is a mean and needn't be a level. Weight in a distant band can pull a mark far out, and the centre too.", "The shares of the highest filled and the lowest empty state are means over any states that are degenerate with them. Those within 0.3 eV can differ, since a flatter band nearby can outweigh that state.", "The rest of the states lies in shells that aren't named, such as most elements' outer s, or in no orbital, as between the atoms.", "These states are calculated without spin–orbit coupling, which would split Br 4p.", "The remaining notes are on the crystal's structure and ground state.", "In a crystal of molecules, the gap in r²SCAN+rVV10 was typically 35 to 45% narrower than by G₀W₀ in our tests."], "caution": "Some of these results are doubtful; see the notes after them.", "values": {"filled_shells": {"C 2p": {"electrons_per_atom": 2.7, "centre_eV": -4.96, "lower_mark_eV": -9.5, "upper_mark_eV": -1.0}, "H 1s": {"electrons_per_atom": 0.6, "centre_eV": -6.32, "lower_mark_eV": -10.1, "upper_mark_eV": -3.3}, "O 2p": {"electrons_per_atom": 4.6, "centre_eV": -4.33, "lower_mark_eV": -8.4, "upper_mark_eV": -1.4}, "N 2p": {"electrons_per_atom": 3.3, "centre_eV": -5.04, "lower_mark_eV": -10.0, "upper_mark_eV": -0.8}, "Br 4p": {"electrons_per_atom": 5.0, "centre_eV": -2.59, "lower_mark_eV": -5.8, "upper_mark_eV": -1.2}}, "shares_within_0.3_eV_of_the_valence_band_top_percent": {"C 2p": 64, "N 2p": 22, "Br 4p": 8, "O 2p": 5, "the rest": 1}, "shares_within_0.3_eV_of_the_conduction_band_bottom_percent": {"C 2p": 75, "O 2p": 11, "N 2p": 9, "Br 4p": 1, "the rest": 4}, "shares_of_the_highest_filled_state_percent": {"C 2p": 64, "N 2p": 24, "Br 4p": 8, "O 2p": 3, "the rest": 1}, "shares_of_the_lowest_empty_state_percent": {"C 2p": 76, "O 2p": 13, "N 2p": 7, "Br 4p": 1, "the rest": 4}}, "structure": {"cell": {"a": 24.923, "b": 4.609, "c": 12.3, "beta": 99.04}, "sites": [["C", "4a", 0, -0.0078, 0], ["C", "4a", 0.004, 0.0803, 0.3059], ["C", "4a", 0.0429, 0.1899, 0.004], ["C", "4a", 0.0464, 0.1163, 0.8072], ["C", "4a", 0.0642, 0.2494, 0.9071], ["C", "4a", 0.0737, 0.3624, 0.0875], ["C", "4a", 0.1095, 0.4843, 0.5369], ["C", "4a", 0.148, 0.2644, 0.5847], ["C", "4a", 0.2367, 0.228, -0.0063], ["C", "4a", 0.2754, 0.4516, 0.0372], ["C", "4a", 0.2809, 0.4579, 0.6473], ["C", "4a", 0.3087, 0.4222, 0.4686], ["C", "4a", 0.3189, 0.2499, 0.6873], ["C", "4a", 0.3482, 0.2199, 0.5088], ["C", "4a", 0.353, 0.1379, 0.6184], ["C", "4a", 0.4809, 0.3604, 0.9004], ["H", "4a", 0.0655, 0.159, 0.7356], ["H", "4a", 0.0703, 0.3753, 0.1737], ["H", "4a", 0.1723, 0.1734, 0.4324], ["H", "4a", 0.1717, 0.4408, 0.2699], ["H", "4a", 0.1801, 0.1119, 0.2499], ["H", "4a", 0.2333, 0.1726, 0.9065], ["H", "4a", 0.2548, 0.4477, 0.2006], ["H", "4a", 0.3038, 0.4833, 0.3826], ["H", "4a", 0.3228, 0.1753, 0.7717], ["H", "4a", 0.3749, 0.1303, 0.4558], ["H", "4a", 0.448, 0.2046, 0.895], ["H", "4a", 0.4824, 0.4406, 0.0727], ["H", "4a", 0.4884, 0.3053, 0.7306], ["O", "4a", 0.1046, 0.4508, 0.9269], ["O", "4a", 0.1544, 0.2222, 0.6859], ["O", "4a", 0.188, 0.2658, 0.3051], ["N", "4a", 0.1739, 0.1116, 0.5147], ["N", "4a", 0.2088, 0.0985, 0.0587], ["Br", "4a", 0.4077, 0.129, 0.1783]], "relaxed_in": "r²SCAN+rVV10", "starting_structure": "a measured one from the Crystallography Open Database"}, "ground_state": {"method": "r²SCAN+rVV10", "program": "our DFT code", "energy_above_hull_meV_per_atom": 275, "magnetic_order": "none"}, "notes_on_the_results": {"notes": ["What a shell has below the lowest energy that is counted, as in the 2s bands of N, O and F, is left out, so its count can be short. That limit may run through a band here, so the marks and centres of H 1s may depend on it."]}, "run_times": {"this_property": ["Our DFT code, r²SCAN+rVV10 single point with density of states (70 atoms, 108 k-points, 720-point k-mesh for the density of states): 8.8 min on 16 vCPUs (AMD EPYC)."]}}